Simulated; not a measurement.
{"formula": "Fe3Ni2Ir", "space_group": "Cmmm", "property": "electric field gradients and quadrupole couplings", "method": {"name": "r²SCAN", "program": "our DFT code", "known_error": "These runs use our DFT code's usual PAW data, as the ground state did."}, "notes": ["The gradients are for atoms at rest. Vzz is the tensor's principal value of largest size. A coupling is the size of eQVzz/h, for the isotope's tabulated quadrupole moment Q (Stone, IAEA, INDC(NDS)-0833, 2021). A site's number counts its element's sites in the structure's order.", "Spin–orbit coupling is left out, which can move the gradients at and beside Ir. In our tests it moved some heavy elements' by next to nothing, and Bi's in Bi₂Se₃ by over half.", "The gradients are those of the magnetic state, whose order, uneven filling of the orbitals or slight distortion can give a site a gradient or an asymmetry that the structure's symmetry forbids. Where it makes a site's atoms differ, the largest is given. An NQR line leaves out the hyperfine field of that order, which would split it.", "The remaining notes are on the crystal's structure and ground state.", "r²SCAN puts the magnetic metals Cr, Fe and Co too low in energy beside many of their compounds, so one that has been made can seem unstable, most of all where that element is among its competing phases.", "r²SCAN can give a metal moments that are too large, or that the real one lacks, and can choose the wrong order."], "caution": "Some of these results are doubtful; see the notes after them.", "values": {"sites": {"Fe1": {"Vzz_1e21_V_per_m2": 2.15, "asymmetry": 0.93}, "Fe2": {"Vzz_1e21_V_per_m2": 2.56, "asymmetry": 0.41}, "Ni1": {"Vzz_1e21_V_per_m2": -0.91, "asymmetry": 0.5, "isotope": "61Ni", "quadrupole_coupling_size_MHz": 3.56, "highest_NQR_line_MHz": 1.85}, "Ni2": {"Vzz_1e21_V_per_m2": 2.49, "asymmetry": 0.77, "isotope": "61Ni", "quadrupole_coupling_size_MHz": 9.76, "highest_NQR_line_MHz": 5.35}, "Ni3": {"Vzz_1e21_V_per_m2": -2.86, "asymmetry": 0.01, "isotope": "61Ni", "quadrupole_coupling_size_MHz": 11.2, "highest_NQR_line_MHz": 5.61}, "Ir": {"Vzz_1e21_V_per_m2": 6.4, "asymmetry": 0.24, "Vzz_axis": "along c", "isotope": "191Ir", "quadrupole_coupling_size_MHz": 126, "highest_NQR_line_MHz": 63.8}}}, "structure": {"cell": {"a": 3.651, "b": 10.927, "c": 7.156}, "sites": [["Fe", "4k", 0, 0, 0.2397], ["Fe", "8n", 0, 0.335, 0.2396], ["Ni", "2b", 0.5, 0, 0], ["Ni", "2c", 0.5, 0, 0.5], ["Ni", "4i", 0, 0.167, 0], ["Ir", "4j", 0, 0.1601, 0.5]], "relaxed_in": "r²SCAN", "starting_structure": "a calculated one from the Alexandria database"}, "ground_state": {"method": "r²SCAN", "program": "our DFT code", "energy_above_hull_meV_per_atom": 73, "magnetic_order": "antiferromagnetic"}, "notes_on_the_results": {"notes": ["By Löwdin's projections in our DFT code, Ir's d orbitals hold 8.13 electrons, and dxy + dx²−y² − (dxz + dyz)/2 − dz² is 0.00, with z along the axis of Vzz. These counts move charge from anions to cations, so they compare only between sites with like neighbours, and to about 0.03 electron. A positive imbalance makes Vzz more positive, but uneven p orbitals, which aren't counted, often outweigh it.", "The gradient at Ir is less sure than the known error says.", "The gradient at Ni1, Ni2 and Ni3 is less sure than the known error says. In our repeats of gradients over 0.3 × 10²¹ V/m² that passed our other checks, our DFT code's and VASP's sizes differed by over a quarter at 17 of 48 sites of Ni, against 4% of the sites of most other elements.", "At Fe1, Fe2, Ni1, Ni2 and Ni3, a coarser mesh of k-points may change the gradient by up to a quarter, or by 0.04 × 10²¹ V/m² where it is small.", "Where the asymmetry is near 1, Vzz's sign and axis say little."]}, "run_times": {"this_property": ["Our DFT code, r²SCAN single point with electric field gradients (24 atoms, 648 k-points, spin-polarised): 3.3 min on 16 vCPUs (Intel Xeon).", "Our DFT code, r²SCAN single point with electric field gradients on a coarser k-mesh as a check (24 atoms, 300 k-points, spin-polarised): 2.5 min on 16 vCPUs (Intel Xeon).", "Our DFT code, r²SCAN single point (24 atoms, 300 k-points, spin-polarised): 59 s on 16 vCPUs (AMD EPYC).", "Together these used 1.8 vCPU-hours."]}}